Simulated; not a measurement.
{"formula": "Nb2Co2AlBi", "space_group": "I-42d", "property": "relaxed structure and formation energy", "method": {"name": "r²SCAN", "program": "dft", "known_error": "On alloys and other crystals with few anions or none in our tests, it missed measured formation enthalpies by 0.05 eV per atom and volumes by 1.5% on average. Its competing phases and elements may have used any of our builds. Put on one zero, their energies agreed within 0.13 meV per atom in nine of ten, but about one magnetic run in fifty ended in another state."}, "notes": ["A learned potential took the relaxation's first steps, and DFT finished it. No distortion of lower symmetry was looked for, except any that an order of spins or orbitals brings, so the crystal may be unstable against one.", "The values with spin–orbit coupling rest on a further run, with no atom moved. All the others leave it out. In our tests on four compounds of Pb, formation energies lay 0.12 eV per atom below measured enthalpies on average without the coupling, and 0.03 below with it.", "The hull is built from a list of measured and predicted phases of these elements, in the same method. Most of those were relaxed by a learned potential and then loosely by DFT, which in a few left the potential's cell as it was.", "In our tests the cohesive energies of 22 transition metals missed by 0.4 eV per atom on average, and a compound carries its elements' errors in proportion.", "Without spin–orbit coupling, which lowers free atoms of Tl, Pb, Bi and Po, the cohesive energy is too high.", "Our list of phases has no other structure of this formula, so none was compared.", "r²SCAN puts the magnetic metals Cr, Fe and Co too low in energy beside many of their compounds, so one that has been made can seem unstable, most of all where that element is among its competing phases. In our tests, the formation energies of CoSb, Co₂P, Zr₂Co, HfCo₂, FeGe, FeSi and Cr₃Si lay about 0.1 to 0.2 eV per atom above measured ones, but those of Pt's alloys with Cr or Fe (CrPt₃, FePt, FePt₃ and Fe₃Pt) lay about as far below.", "In an intermetallic compound, boride, carbide or silicide of a transition metal, the gap in r²SCAN can be too wide as well as too narrow."], "structure": {"cell": {"a": 5.896, "c": 11.782}, "sites": [["Nb", "8c", 0, 0, 0.2409], ["Co", "8d", 0.2343, 0.25, 0.125], ["Al", "4a", 0, 0, 0], ["Bi", "4b", 0, 0, 0.5]], "relaxed_in": "r²SCAN", "before_relaxation": {"source": "a calculated one from the Open Quantum Materials Database", "space_group": "I-42d", "cell": {"a": 5.922, "c": 11.828}, "sites": [["Nb", "8c", 0, 0, 0.241], ["Co", "8d", 0.2342, 0.25, 0.125], ["Al", "4a", 0, 0, 0], ["Bi", "4b", 0, 0, 0.5]]}}, "values": {"formation_energy_eV_per_atom": -0.18, "energy_above_hull_meV_per_atom": 144, "cohesive_energy_eV_per_atom": 4.88, "band_gap_eV": 1.02, "gap_is_direct": false, "least_direct_gap_eV": 1.04, "density_g_per_cm3": 8.75, "volume_Å3_per_atom": 17.07, "magnetic_order": "none", "formation_energy_with_spin_orbit_eV_per_atom": -0.158, "band_gap_with_spin_orbit_eV": 0.98, "least_direct_gap_with_spin_orbit_eV": 1.0, "dimensions_of_bonding": 3, "is_polar": false, "nearest_neighbours_Å": {"Nb–Co": 2.44, "Co–Al": 2.5, "Co–Bi": 2.61}, "neighbours": {"Nb": "4 Co (2 at 2.44 and 2 at 2.67 Å), 3 Al (1 at 2.84 and 2 at 2.95 Å) and 3 Bi (2 at 2.95 and 1 at 3.05 Å)", "Co": "4 Nb (2 at 2.44 and 2 at 2.67 Å), 2 Al at 2.50 Å and 2 Bi at 2.61 Å", "Al": "4 Co at 2.50 Å and 6 Nb (2 at 2.84 and 4 at 2.95 Å)", "Bi": "4 Co at 2.61 Å and 6 Nb (4 at 2.95 and 2 at 3.05 Å)"}, "lowest_mixture_of_other_formulas": [{"formula": "Co2NbAl", "space_group": "Fm-3m", "share_of_atoms": 0.667, "formation_energy_eV_per_atom": -0.458, "structure_is_from": "the Materials Project"}, {"formula": "Nb3Bi2", "space_group": "I4/mmm", "share_of_atoms": 0.278, "formation_energy_eV_per_atom": -0.067, "structure_is_from": "our own calculations"}, {"formula": "Bi", "share_of_atoms": 0.056}], "energy_above_that_mixture_meV_per_atom": 144}, "notes_on_the_results": {"notes": ["The formation energy is relative to bcc Nb, ferromagnetic fcc Co (lower in r²SCAN than its usual form), fcc Al and rhombohedral Bi.", "No moments survive from a start with parallel spins.", "The band gap is indirect, from Γ to the zone-boundary point k = (0, 0, 1). The least direct gap lies at Γ. Here k is in the reciprocal axes of the conventional cell."]}, "run_times": {"relaxation_and_ground_state": ["The learned potential PET-OMat, first guess at the structure, which DFT may not use (12 atoms): 11 s on 4 vCPUs (AMD EPYC).", "r²SCAN single point, 3 runs (12 atoms): from 8 s (32 k-points) to 19 s (75 k-points, spin-polarised) on 4 vCPUs (AMD EPYC), summing to 43 s.", "r²SCAN relaxation (12 atoms, 75 k-points, 5 steps): 17 s on 4 vCPUs (AMD EPYC).", "r²SCAN single point with band energies, 2 runs (12 atoms, 75 k-points): 14 s (bands at 13 k-points) and 21 s (bands at 49 k-points) on 4 vCPUs (AMD EPYC).", "r²SCAN+SOC single point with band energies (12 atoms, 32 k-points, bands at 7 k-points): 29 s on 4 vCPUs (AMD EPYC).", "Together these used 9.0 vCPU-minutes."]}}